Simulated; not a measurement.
{"formula": "Fe3Al", "space_group": "Fm-3m", "property": "the elastic constants, and the bulk, shear and Young's moduli", "method": {"name": "small strains, starting from the crystal as relaxed in MS2", "program": "VASP 6.6.1", "run_in": "MS2", "as_run": ["VASP strained the relaxed crystal, in MS2."], "in_general": "The cell is strained slightly along each independent direction, its atoms are relaxed, and the elastic constants are read from the stresses, in the ground state's own method and magnetic order. The moduli are Hill's means for a dense polycrystal at 0 K. They say how a perfect crystal gives at first, and nothing of when it yields or breaks. Our DFT code, VASP or ABINIT gives the forces and stresses, and our own scripts fit the constants to them. Outside our DFT code they also relax the atoms, and they correct VASP's stress for its cutoff.", "caveats": ["In our tests on magnetic metals, MS2's runs in VASP on one structure settled in states up to 0.17 eV per atom apart."]}, "notes": ["VASP strained the relaxed crystal, in MS2."], "values": {"bulk_modulus_in_GPa": 179, "shear_modulus_in_GPa": 115, "Young's_modulus_in_GPa": 284}, "structure": {"cell": {"a": 5.635}, "sites": [["Fe", "4a", 0, 0, 0], ["Fe", "8c", 0.25, 0.25, 0.25], ["Al", "4b", 0.5, 0.5, 0.5]], "relaxed_in": "MS2", "starting_structure": "a calculated one from the Materials Project"}, "notes_on_the_results": {"notes": ["Elastic constants in GPa (atoms relaxed under strains of about 2%, averaged over magnetic domains): C₁₁ = 258, C₁₂ = 139, C₄₄ = 178.", "A polycrystal, by Hill's mean: bulk modulus 179 GPa, shear modulus 115 GPa, Young's modulus 284 GPa, Poisson's ratio 0.24."]}, "run_times": {"this_calculation": ["The learned potential PET-OMat, finite-difference Hessian to precondition DFT's relaxation, 5 runs (8 atoms): 7 to 12 s each on 4 vCPUs, summing to 52 s.", "VASP, MS2 relaxation in a fixed cell for the elastic constants, 5 runs (8 atoms, 17×17×17 k-mesh, spin-polarised): from 34 min (3 steps) to 7.1 h (5 steps) on 32 vCPUs, summing to 18 h.", "Together these used 564 vCPU-hours."]}}